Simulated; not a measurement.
{"material": "amorphous SiO₂/largely crystalline HfO₂ with an oxide layer of 75% Sn and 25% Ca", "family": "dipole layers between amorphous silica and largely crystalline hafnia", "design": {"dopant": "Ca", "codopant": "Sn", "share": 75}, "added_cations_1e14_per_cm2": {"Ca": 1.81, "Sn": 5.44}, "method": "Learned potentials made this structure. NEP89 quenched the two films, and PET-MAD relaxed them, and then, with every mass set to 25 u, melted the middle of the stack at 5000 K, held it at 3200 K for 4.5 ps, cooled it to 1400 K in 9 ps and then to 100 K, and relaxed it. r²SCAN at 500 eV (PAW, Γ point, dipole correction) then relaxed it for up to 12 steps, towards 0.12 eV/Å. Atoms tagged 0 stayed where the potentials put them, and those tagged 2 moved as one body. The undoped stacks' and crystalline oxides' values were calculated beforehand in the DFT code, with the same PAW files. A threshold shift is the vacuum step of a blank, which is the same stack with a layer of HfO₂, less this stack's.", "check_against_measurements": "This method missed its check: for six elements, differences between mean shifts were 0.32 V off, where 0.25 was allowed and predicting no change gives 0.44. That supports a large change's direction, and not its size. The other quantities are unchecked. No measured shift was compared for Ca. No measured shift was compared for Sn.", "limits": "There is no silicon channel, gate metal or fixed charge, and the layer was put at the interface by hand. The potentials have no explicit long-range electrostatics. PET-MAD's energies favour large dipoles more than r²SCAN's do, so it probably exaggerates differences between layers. The slab's free faces can set its gap. The melt's height is fixed by an assumed volume for each oxide, which the added thickness mostly repeats.", "note": "This is one small glass. Its step scatters from glass to glass by 0.6 to 1.2 V, depending on the layer, so only the mean of many is a prediction. A state's shares are as the DFT code divides it among the atoms, and another division would give other shares.", "zero_of_the_shifts": "The blank only adds HfO₂ to HfO₂, which should shift nothing, yet its vacuum step lies 0.26 ± 0.05 V from that of the stack with no layer, for an unknown cause. So the zero of these shifts is unsure by about that much, and those from the blank were mostly more negative than the measured ones. This layer's mean shift is negative from the blank and positive from the stack with no layer, so the calculation doesn't show which way it moves a threshold.", "threshold_shift_of_all_cells_V": {"mean": -0.205, "standard_error": 0.081, "cells": 120, "mean_from_the_stack_with_no_layer": 0.043}, "r2SCAN": {"vacuum_step_hafnia_less_silica_eV": -1.383, "slab_gap_eV": 2.681, "highest_filled_state_shares": {"O": 0.95, "Si": 0.0, "Hf": 0.03, "Sn": 0.01, "Ca": 0.0}, "lowest_empty_state_shares": {"O": 0.56, "Si": 0.02, "Hf": 0.02, "Sn": 0.4, "Ca": 0.0}, "threshold_shift_V": -0.031, "largest_force_left_eV_per_angstrom": 0.103, "dopants": {"Ca": {"effective_coordination_number": 5.92, "oxygen_bond_angstrom": 2.346, "share_of_its_oxygens_on_Si": 0.17, "share_of_its_oxygens_on_Hf": 0.67}, "Sn": {"effective_coordination_number": 4.79, "oxygen_bond_angstrom": 2.012, "share_of_its_oxygens_on_Si": 0.35, "share_of_its_oxygens_on_Hf": 0.43}}, "Si_O_Si_bridges": 43, "oxygens_on_one_Si": 10, "O_O_bonds": 0}, "structure_from_the_learned_potentials": {"cell_angstrom": [10.5, 10.5, 29.0], "elements": "O O O O O Si Si O Si Si Si O Si Si O O O Si O Si Si O O Si Si Si O O O O O Si O O O O O O O O Si O O O Si O O O O O O O O Si O O O Si Si O Si Si Si O Si O Si O O O O O Hf O O O Hf O Hf O O O O O O O Hf O O O Hf Hf O O O O Hf O O O O O O Hf Hf O Hf O Hf O O Hf O O Hf Hf O O Hf O Hf O Hf O Hf O Hf O O Hf O Hf O O Hf O O O O O O O Hf Hf Sn O O O O Sn Ca Ca O Sn O O O O Sn O Sn O O Sn O O", "tags": "1010110000001111001011010011000100110011101000010101110010110100101101102112222212121122122122212121111111122221112221122112111222121212212112111111111111111111111111", "positions_angstrom": [[9.515, 7.346, 10.118], [6.463, 9.793, 5.205], [8.536, 6.193, 12.231], [7.145, 3.904, 5.586], [2.849, 4.325, 14.525], [9.463, 0.678, 9.034], [5.062, 9.721, 6.043], [4.737, 3.018, 6.129], [2.286, 0.317, 6.123], [1.471, 7.931, 7.392], [6.609, 5.971, 8.478], [3.157, 4.156, 7.859], [1.446, 4.361, 15.341], [8.632, 6.063, 10.614], [1.257, 8.177, 8.929], [5.362, 3.419, 10.716], [5.326, 6.929, 8.104], [5.747, 4.28, 6.321], [2.895, 6.038, 12.414], [3.699, 2.698, 7.319], [0.258, 8.407, 10.16], [7.426, 3.649, 13.809], [3.79, 0.089, 5.487], [3.599, 5.605, 13.805], [8.681, 3.822, 6.154], [6.807, 9.943, 8.472], [10.148, 9.936, 9.897], [4.136, 7.752, 10.853], [4.597, 8.189, 5.933], [6.177, 4.528, 7.872], [0.676, 4.201, 8.498], [4.148, 2.484, 10.084], [8.748, 3.639, 7.774], [8.982, 10.395, 5.266], [0.289, 4.274, 14.182], [7.088, 5.995, 10.02], [1.889, 9.407, 6.834], [8.011, 6.479, 7.757], [9.843, 2.129, 9.682], [7.814, 0.587, 9.072], [2.182, 4.448, 9.13], [4.516, 2.015, 8.538], [1.159, 3.22, 16.452], [9.978, 0.842, 7.482], [9.97, 1.032, 5.866], [5.452, 10.163, 7.582], [8.366, 7.775, 5.443], [2.719, 3.291, 10.155], [2.732, 6.909, 7.139], [1.389, 7.962, 11.306], [0.962, 0.732, 5.258], [0.939, 0.444, 17.864], [3.912, 1.197, 11.01], [2.704, 6.958, 11.087], [9.45, 2.54, 5.507], [2.49, 1.681, 6.996], [9.247, 8.714, 12.763], [7.912, 9.303, 5.784], [5.518, 8.616, 11.128], [6.224, 9.128, 9.752], [9.066, 6.73, 6.498], [8.007, 7.64, 12.844], [4.341, 6.862, 6.794], [4.889, 5.607, 5.889], [4.378, 0.66, 12.471], [9.337, 5.275, 5.816], [9.754, 3.626, 9.047], [5.171, 9.811, 12.144], [0.046, 7.358, 6.828], [2.387, 5.881, 9.871], [9.281, 4.635, 10.225], [7.828, 9.237, 7.418], [9.407, 9.385, 22.255], [1.07, 7.927, 17.779], [6.394, 9.365, 16.529], [0.02, 0.635, 21.976], [6.739, 7.634, 23.346], [5.588, 2.384, 23.785], [4.148, 2.383, 22.266], [2.779, 9.376, 23.728], [1.174, 9.365, 19.839], [0.335, 5.885, 23.791], [8.412, 5.5, 15.982], [5.588, 5.888, 23.785], [6.027, 7.965, 18.867], [9.383, 3.941, 18.244], [6.74, 4.135, 23.351], [2.778, 5.879, 23.739], [3.76, 9.362, 19.85], [0.021, 4.133, 21.979], [9.405, 2.385, 22.258], [2.352, 7.631, 19.596], [2.742, 0.633, 21.78], [5.268, 4.133, 21.969], [2.779, 2.375, 23.744], [6.634, 5.774, 19.955], [9.406, 5.885, 22.254], [3.848, 2.354, 20.143], [0.336, 2.382, 23.795], [5.313, 1.758, 13.211], [3.768, 0.811, 18.054], [8.868, 9.393, 19.98], [1.204, 8.632, 14.88], [5.228, 2.37, 18.444], [7.481, 7.576, 16.314], [5.917, 6.417, 16.688], [10.194, 9.37, 18.232], [5.269, 7.631, 21.96], [4.151, 5.881, 22.265], [2.745, 7.621, 21.78], [8.027, 2.388, 23.723], [7.759, 7.448, 19.764], [7.592, 7.574, 14.377], [3.882, 5.952, 20.167], [1.488, 7.63, 23.364], [1.486, 4.13, 23.371], [7.996, 4.135, 21.766], [9.233, 9.169, 16.283], [5.202, 5.9, 18.528], [7.995, 0.639, 21.766], [6.736, 0.635, 23.349], [1.447, 5.784, 19.442], [2.378, 0.649, 19.5], [8.027, 9.385, 23.716], [2.591, 4.148, 19.673], [8.726, 7.566, 18.022], [7.842, 0.815, 19.749], [2.743, 4.122, 21.787], [0.337, 9.382, 23.792], [4.152, 9.381, 22.257], [8.856, 0.702, 17.96], [1.488, 0.631, 23.367], [1.345, 5.776, 16.154], [0.024, 7.635, 21.971], [7.93, 4.122, 19.616], [5.588, 9.385, 23.779], [8.028, 5.888, 23.718], [1.39, 2.555, 19.252], [7.998, 7.632, 21.763], [9.175, 2.306, 20.152], [9.125, 5.901, 20.136], [5.266, 0.635, 21.964], [10.388, 2.306, 17.713], [7.485, 0.687, 16.285], [9.737, 9.717, 14.424], [8.06, 0.316, 14.482], [5.11, 5.0, 13.575], [8.952, 2.386, 16.091], [6.688, 7.86, 11.932], [2.225, 10.357, 15.028], [6.168, 4.35, 15.837], [10.279, 5.91, 17.871], [0.516, 0.743, 14.69], [2.39, 7.513, 16.198], [3.39, 9.37, 16.306], [3.122, 0.369, 13.408], [3.672, 6.832, 14.827], [3.934, 4.157, 18.165], [5.916, 3.491, 12.593], [6.433, 4.168, 18.102], [4.863, 9.447, 17.994], [3.607, 7.37, 17.928], [6.206, 0.373, 18.677], [9.028, 3.968, 14.916], [6.025, 2.036, 16.524], [6.648, 2.479, 19.911]]}, "structure_after_r2SCAN": {"cell_angstrom": [10.5, 10.5, 29.0], "elements": "O O O O O Si Si O Si Si Si O Si Si O O O Si O Si Si O O Si Si Si O O O O O Si O O O O O O O O Si O O O Si O O O O O O O O Si O O O Si Si O Si Si Si O Si O Si O O O O O Hf O O O Hf O Hf O O O O O O O Hf O O O Hf Hf O O O O Hf O O O O O O Hf Hf O Hf O Hf O O Hf O O Hf Hf O O Hf O Hf O Hf O Hf O Hf O O Hf O Hf O O Hf O O O O O O O Hf Hf Sn O O O O Sn Ca Ca O Sn O O O O Sn O Sn O O Sn O O", "tags": "1010110000001111001011010011000100110011101000010101110010110100101101102112222212121122122122212121111111122221112221122112111222121212212112111111111111111111111111", "positions_angstrom": [[9.435, 7.349, 10.099], [6.463, 9.793, 5.205], [8.419, 6.214, 12.231], [7.145, 3.904, 5.586], [2.298, 4.318, 14.527], [9.436, 0.698, 9.024], [5.062, 9.721, 6.043], [4.737, 3.018, 6.129], [2.286, 0.317, 6.123], [1.471, 7.931, 7.392], [6.609, 5.971, 8.478], [3.157, 4.156, 7.859], [0.87, 4.358, 15.302], [8.589, 6.051, 10.623], [1.215, 8.183, 8.925], [5.219, 3.276, 10.771], [5.326, 6.929, 8.104], [5.747, 4.28, 6.321], [2.687, 6.001, 12.358], [3.699, 2.698, 7.319], [0.174, 8.41, 10.126], [7.0, 3.544, 13.729], [3.79, 0.089, 5.487], [3.133, 5.565, 13.848], [8.681, 3.822, 6.154], [6.807, 9.943, 8.472], [10.086, 9.938, 9.873], [3.958, 7.817, 10.81], [4.597, 8.189, 5.933], [6.177, 4.528, 7.872], [0.676, 4.201, 8.498], [4.023, 2.4, 10.058], [8.748, 3.639, 7.774], [8.982, 10.395, 5.266], [-0.211, 4.215, 14.077], [7.062, 5.954, 10.013], [1.889, 9.407, 6.834], [8.011, 6.479, 7.757], [9.826, 2.139, 9.681], [7.788, 0.61, 9.054], [2.166, 4.451, 9.114], [4.516, 2.015, 8.538], [0.476, 3.288, 16.456], [9.978, 0.842, 7.482], [9.97, 1.032, 5.866], [5.452, 10.163, 7.582], [8.366, 7.775, 5.443], [2.64, 3.273, 10.136], [2.732, 6.909, 7.139], [1.253, 7.956, 11.299], [0.962, 0.732, 5.258], [0.226, 0.476, 17.843], [3.669, 1.073, 10.886], [2.568, 6.97, 11.06], [9.45, 2.54, 5.507], [2.49, 1.681, 6.996], [8.852, 8.796, 12.665], [7.912, 9.303, 5.784], [5.375, 8.624, 11.07], [6.195, 9.122, 9.744], [9.066, 6.73, 6.498], [7.738, 7.612, 12.788], [4.341, 6.862, 6.794], [4.889, 5.607, 5.889], [4.029, 0.513, 12.367], [9.337, 5.275, 5.816], [9.75, 3.639, 9.051], [5.107, 9.86, 12.072], [0.046, 7.358, 6.828], [2.339, 5.891, 9.83], [9.291, 4.65, 10.233], [7.828, 9.237, 7.418], [8.63, 9.388, 22.16], [0.383, 7.956, 17.671], [5.775, 9.398, 16.436], [-0.758, 0.638, 21.88], [5.961, 7.638, 23.251], [4.81, 2.388, 23.69], [3.37, 2.386, 22.17], [2.002, 9.379, 23.632], [0.439, 9.347, 19.776], [-0.442, 5.888, 23.696], [7.864, 5.433, 15.901], [4.81, 5.891, 23.69], [5.303, 7.99, 18.769], [8.631, 3.951, 18.165], [5.962, 4.138, 23.256], [2.001, 5.883, 23.644], [3.019, 9.366, 19.733], [-0.757, 4.136, 21.883], [8.627, 2.388, 22.162], [1.628, 7.631, 19.502], [1.965, 0.636, 21.685], [4.49, 4.136, 21.874], [2.001, 2.378, 23.649], [5.898, 5.804, 19.848], [8.628, 5.888, 22.159], [3.114, 2.346, 20.039], [-0.442, 2.385, 23.7], [4.61, 1.718, 13.292], [3.045, 0.819, 17.937], [8.13, 9.391, 19.902], [0.594, 8.604, 14.761], [4.508, 2.368, 18.347], [6.846, 7.644, 16.213], [5.356, 6.418, 16.606], [9.508, 9.397, 18.183], [4.492, 7.634, 21.864], [3.373, 5.884, 22.169], [1.968, 7.624, 21.684], [7.249, 2.392, 23.628], [7.044, 7.468, 19.659], [7.28, 7.579, 14.317], [3.15, 5.962, 20.062], [0.71, 7.633, 23.269], [0.708, 4.133, 23.276], [7.218, 4.138, 21.671], [8.611, 9.332, 16.198], [4.488, 5.908, 18.413], [7.218, 0.642, 21.671], [5.959, 0.639, 23.253], [0.722, 5.791, 19.319], [1.674, 0.665, 19.412], [7.249, 9.389, 23.62], [1.873, 4.17, 19.576], [8.042, 7.608, 17.903], [7.095, 0.815, 19.664], [1.965, 4.126, 21.692], [-0.441, 9.386, 23.697], [3.375, 9.384, 22.162], [8.143, 0.717, 17.909], [0.71, 0.634, 23.271], [0.696, 5.797, 16.05], [-0.754, 7.639, 21.875], [7.182, 4.136, 19.533], [4.81, 9.388, 23.683], [7.25, 5.892, 23.623], [0.666, 2.575, 19.221], [7.22, 7.636, 21.668], [8.433, 2.312, 20.059], [8.379, 5.92, 20.03], [4.488, 0.638, 21.868], [9.681, 2.326, 17.72], [6.92, 0.688, 16.139], [9.188, 9.799, 14.339], [7.488, 0.36, 14.315], [4.63, 4.886, 13.722], [8.393, 2.333, 15.996], [6.407, 7.714, 11.887], [1.736, 10.244, 14.724], [5.754, 4.331, 15.826], [9.568, 5.901, 17.741], [0.088, 0.744, 14.421], [1.73, 7.517, 16.117], [2.789, 9.358, 16.16], [2.736, -0.097, 13.092], [3.093, 6.824, 14.824], [3.214, 4.163, 18.071], [5.411, 3.389, 12.69], [5.701, 4.172, 18.036], [4.162, 9.465, 17.889], [2.914, 7.365, 17.827], [5.428, 0.35, 18.678], [8.552, 3.932, 14.844], [5.447, 2.007, 16.484], [5.913, 2.483, 19.812]]}, "run_times": ["melt and quench of 2 cells with the learned potential PET-MAD, 64 runs (166 atoms): 2,030 to 5,473 s each on 4 vCPUs (AMD EPYC, Intel Xeon).", "r²SCAN relaxation, 126 runs (166 atoms): 122 to 878 s each on 16 vCPUs (AMD EPYC, Intel Xeon).", "HSE06 single point, 4 runs (166 atoms): 543 to 712 s each on 16 vCPUs (AMD EPYC, Intel Xeon)."]}